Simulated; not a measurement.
{"material": "amorphous HfAl₂O₅", "defect": "interstitial Ag", "method": "These results are calculated by density functional theory, in the hybrid HSE06 unless a key names another functional. The film is modelled by 6 periodic cells, with no surface, which were chosen from 8 for a low energy and a wide gap. First the learned potential PET-MAD-S 1.6 quenched them from the melt at about 70 K/ps, with springs to keep hot anions from pairing. r²SCAN then aged each by keeping whichever of over 100 local disturbances lowered it, and r²SCAN+rVV10 relaxed it to zero stress. Plain r²SCAN then relaxed its atoms once more. Each site is a random hollow of a cell. The film only relaxes about the defect, and isn't melted or annealed with it, so an impurity that was there during growth may be bonded otherwise. The search can move the defect by a bond or more, and to another place at each charge. Our plane-wave PAW DFT code relaxed each charge at fixed volume and spin, first in r²SCAN (500 eV) from distorted starts and from the neighbouring charges' structures, and then in HSE06 (450 eV) from the best of those, at the k-point (¼, ¼, ¼), with Γ too for the band edges. Spin–orbit coupling and zero-point motion are left out. Charged cells have Kumagai and Oba's correction, and vertical levels that of Gake et al., both in our own code, with the film's dielectric constants from perturbation theory in r²SCAN, at Γ in one to three of its cells.", "known_error": "In our tests, mostly on vacancies, H and main-group guests in oxides and nitrides, a site's thermodynamic level in HSE06 moved by 0.05 eV in VASP at the same structures (root mean square), by 0.2 in a cell four times as large, and by 0.2 with 60% more starts, which moved a mean of six sites by 0.1. Most hardly moved, and a few by 1 eV or more. Those starts moved HSE06's vertical levels by 0.4 eV, and formation energies in both HSE06 and r²SCAN by 0.2, apart from two sites in Si₃N₄. Where we compared them, HSE06's gaps of such cells lay from about 1.5 eV under measured ones (SiO₂ and AlN) to about 1 over (Nb₂O₅), so whether a level near an edge is in a real film's gap isn't settled.", "check_against_measurements": "In HSE06, eleven vertical levels in amorphous oxides were 0.9 eV from measured absorption, photoemission and detrapping energies (root mean square), which misses our bar of 0.6, though an absorption also has the attraction that these leave out. The error in a change was 1.2 eV, against 2.1 for predicting none. HSE06's thermodynamic levels in two silicate glasses failed against redox potentials in melts: under 80% of pairs were in order, and changes were worse than predicting none. A melt compensates each charge and these cells don't, and the errors follow the defect's charge, by about 1 eV for each unit.", "definitions": "A level is the Fermi level at which two relaxed charges are equal in energy, whatever barrier lies between them. A vertical level keeps the atoms of its first charge, and has no attraction between electron and hole. Each method's edges are its own highest filled and lowest empty levels of the same cell with nothing added. They can be tail states, and they and the film's own traps can lie on the miscoordinated atoms that a fast quench leaves. U is the level at which a charge gains an electron less that at which it loses one. It is given only at sites where every carrier is on or beside the defect, and the spin on the Ag changes in both steps with no bond between anions made or broken, so its mean needn't be the difference of the mean levels. A carrier counts as spread if under about half of it lies in a sphere of 15 atoms' volume. So small a cell can't hold a shallow, hydrogen-like state. A state with no unpaired electron is spin-restricted. Each method has its own state of each charge, which is the lowest that it found, except that one with a spread carrier has to be 0.7 eV lower to count, and one with a carrier trapped elsewhere 0.5 eV. Charges that weren't tried can be lower, as the film itself can trap further carriers. A bond is any contact within 0.45 Å of the covalent radii's sum that no third atom bridges at over 80°. Formation energies have the Fermi level at the method's own valence edge, and exchange atoms with fcc Ag. They leave out what the glass itself gained, where undoing the defect shows a gain. If the Ag held all the change, its formal valence would be the charge. An atom's spin or share is that in its Voronoi cell.", "charges_tried": ["+3", "+2", "+1", "0", "−1"], "site": "3 of 6", "place_angstrom": [6.22, 1.71, 0.63], "the_host_cells_atoms_by_number_of_bonds_in_r2scan": {"Al": {"4": 9, "5": 15, "6": 4}, "Hf": {"6": 4, "7": 8, "8": 2}, "O": {"2": 1, "3": 47, "4": 22}}, "structure_before_relaxing_made_from_the_r2scan_host": {"lattice_angstrom": [[10.481, 0.263, -0.038], [0.264, 10.59, -0.136], [-0.039, -0.135, 10.837]], "positions_angstrom": {"Al1": [2.54, 3.18, 4.39], "Al2": [7.61, 3.88, 3.61], "Al3": [4.09, 4.8, 6.17], "Al4": [2.14, 8.14, 10.09], "Al5": [4.67, 5.15, 3.28], "Al6": [9.76, 1.92, 10.57], "Al7": [1.59, 0.49, 8.94], "Al8": [3.72, 10.26, 3.5], "Al9": [9.7, 6.68, 6.04], "Al10": [6.31, 9.16, 2.06], "Al11": [3.95, 3.42, 10.56], "Al12": [9.69, 4.06, 1.84], "Al13": [10.24, 7.91, 8.89], "Al14": [7.59, 6.3, 1.47], "Al15": [4.96, 1.39, 8.42], "Al16": [0.6, 8.87, 3.81], "Al17": [2.54, 2.82, 7.79], "Al18": [7.03, 5.8, 5.54], "Al19": [2.71, 5.88, 8.88], "Al20": [3.35, 7.82, 2.44], "Al21": [9.65, 8.5, 0.91], "Al22": [8.26, 8.24, 3.76], "Al23": [1.1, 8.61, 6.72], "Al24": [0.82, 0.79, 4.53], "Al25": [1.73, 5.48, 1.15], "Al26": [1.81, 6.0, 4.28], "Al27": [3.59, 10.35, 6.35], "Al28": [10.05, 3.88, 5.13], "Hf29": [7.59, 8.49, 7.12], "Hf30": [4.67, 6.72, 10.85], "Hf31": [1.92, 1.95, 1.38], "Hf32": [9.55, 1.03, 7.12], "Hf33": [7.17, 3.52, 10.49], "Hf34": [4.58, 7.74, 7.24], "Hf35": [7.5, 0.05, 9.79], "Hf36": [8.48, 0.85, 2.29], "Hf37": [7.74, 6.49, 9.3], "Hf38": [5.11, 1.92, 2.23], "Hf39": [4.42, 10.18, 0.06], "Hf40": [10.28, 4.29, 8.42], "Hf41": [7.05, 3.12, 7.06], "Hf42": [6.4, 0.3, 5.38], "O43": [5.92, 7.19, 5.9], "O44": [7.96, 4.56, 1.71], "O45": [9.86, 8.2, 7.03], "O46": [2.31, 8.97, 3.36], "O47": [3.54, 5.99, 7.27], "O48": [9.78, 6.16, 9.02], "O49": [5.51, 3.45, 0.78], "O50": [1.46, 7.47, 8.39], "O51": [1.8, 4.37, 8.51], "O52": [10.19, 2.38, 1.48], "O53": [0.83, 7.2, 5.14], "O54": [5.82, 8.59, 0.39], "O55": [3.98, 3.45, 3.28], "O56": [5.61, 10.54, 9.31], "O57": [8.08, 6.46, 7.06], "O58": [5.83, 0.27, 1.38], "O59": [9.23, 0.88, 9.25], "O60": [10.29, 5.06, 6.48], "O61": [0.83, 10.07, 7.77], "O62": [8.57, 6.69, 4.64], "O63": [2.51, 3.87, 0.84], "O64": [0.13, 5.12, 1.5], "O65": [9.0, 2.91, 7.6], "O66": [8.76, 10.03, 0.68], "O67": [7.3, 4.57, 8.74], "O68": [1.02, 1.2, 10.51], "O69": [7.99, 1.82, 0.42], "O70": [9.35, 3.62, 10.21], "O71": [10.23, 0.31, 3.19], "O72": [5.78, 4.56, 6.37], "O73": [2.15, 6.3, 10.61], "O74": [7.14, 7.6, 2.54], "O75": [0.38, 8.28, 10.57], "O76": [5.58, 1.7, 6.75], "O77": [7.02, 2.29, 3.01], "O78": [7.91, 10.47, 7.52], "O79": [7.94, 1.5, 5.73], "O80": [4.77, 8.89, 3.0], "O81": [2.9, 8.75, 6.54], "O82": [3.98, 2.82, 8.86], "O83": [4.47, 6.33, 1.99], "O84": [0.94, 2.09, 8.15], "O85": [2.09, 6.49, 2.61], "O86": [7.81, 9.14, 5.25], "O87": [3.59, 5.64, 4.64], "O88": [0.47, 9.8, 5.34], "O89": [3.74, 1.65, 11.16], "O90": [6.23, 7.64, 8.49], "O91": [0.09, 1.95, 5.62], "O92": [8.02, 4.15, 5.43], "O93": [2.73, 9.84, 9.73], "O94": [4.16, 5.06, 9.86], "O95": [9.83, 8.37, 2.75], "O96": [8.5, 8.55, 9.11], "O97": [3.12, 0.86, 7.83], "O98": [5.28, 9.72, 6.41], "O99": [4.96, 0.77, 4.01], "O100": [6.61, 2.11, 9.07], "O101": [3.21, 0.46, 2.07], "O102": [6.57, 5.88, 0.04], "O103": [3.09, 3.32, 6.12], "O104": [1.64, 2.03, 3.42], "O105": [3.3, 8.44, 0.77], "O106": [1.22, 4.37, 4.44], "O107": [2.6, 0.41, 5.05], "O108": [7.59, 10.04, 3.11], "O109": [8.67, 7.14, 0.4], "O110": [3.78, 7.56, 9.22], "O111": [6.33, 5.11, 3.8], "O112": [9.38, 3.67, 3.52], "Ag113": [6.22, 1.71, 0.63]}}, "gap_in_hse06_ev": 5.73, "gap_in_r2scan_ev": 4.53, "levels": [{"charges": "+3/+2", "above_valence_edge_in_hse06_ev": 0.53, "below_conduction_edge_in_hse06_ev": 5.2, "above_valence_edge_in_r2scan_ev": -0.11}, {"charges": "+2/+1", "above_valence_edge_in_hse06_ev": 0.79, "below_conduction_edge_in_hse06_ev": 4.94, "above_valence_edge_in_r2scan_ev": 0.16}, {"charges": "+1/0", "above_valence_edge_in_hse06_ev": 4.87, "below_conduction_edge_in_hse06_ev": 0.86, "above_valence_edge_in_r2scan_ev": 3.96}, {"charges": "0/−1", "above_valence_edge_in_hse06_ev": 4.11, "below_conduction_edge_in_hse06_ev": 1.62, "above_valence_edge_in_r2scan_ev": 3.19}, {"charges": "+1/−1", "above_valence_edge_in_hse06_ev": 4.49, "below_conduction_edge_in_hse06_ev": 1.24, "above_valence_edge_in_r2scan_ev": 3.57}], "vertical_levels": [{"from_charge": "+3", "to_charge": "+2", "above_valence_edge_in_hse06_ev": 1.84, "below_conduction_edge_in_hse06_ev": 3.89}, {"from_charge": "+2", "to_charge": "+3", "above_valence_edge_in_hse06_ev": -0.56, "below_conduction_edge_in_hse06_ev": 6.29, "notes_on_hse06": ["Here it lies within the valence band."]}, {"from_charge": "+2", "to_charge": "+1", "above_valence_edge_in_hse06_ev": 2.59, "below_conduction_edge_in_hse06_ev": 3.14}, {"from_charge": "0", "to_charge": "+1", "above_valence_edge_in_hse06_ev": 3.38, "below_conduction_edge_in_hse06_ev": 2.35}, {"from_charge": "0", "to_charge": "−1", "above_valence_edge_in_hse06_ev": 5.75, "below_conduction_edge_in_hse06_ev": -0.02, "notes_on_hse06": ["Here it lies within the conduction band."]}, {"from_charge": "−1", "to_charge": "0", "above_valence_edge_in_hse06_ev": 2.52, "below_conduction_edge_in_hse06_ev": 3.21}], "u_by_charge_in_hse06_ev": {"+2": 0.26, "+1": 4.08, "0": -0.77}, "states_in_hse06": [{"charge": "+3", "unpaired_electrons": 0, "carriers": "on or beside the defect", "lowest_of_the_charges_tried_at_fermi_levels": "below 0.53 eV", "formation_energy_in_r2scan_ev": 1.38, "correction_included_in_hse06_ev": 1.97, "bonds_of_the_added_Ag": "O at 1.94, O at 1.96, O at 2.02, O at 2.03, O at 2.54 Å", "other_minima": [{"uncorrected_energy_over_this_in_hse06_ev": 0.19, "unpaired_electrons": 2}], "unpaired_electrons_tried_in_either_method": [0, 2], "starts": {"HSE06": 2, "r²SCAN": 34}, "largest_force_ev_per_angstrom": 0.014, "relaxed_positions_of_atoms_that_moved_over_0.15_angstrom": {"Al6": [9.64, 1.72, 10.56], "Al12": [9.69, 4.14, 1.52], "Al13": [10.24, 7.85, 9.07], "Al14": [7.4, 6.27, 1.5], "Al15": [4.79, 1.42, 8.41], "Al16": [0.67, 8.89, 3.95], "Al21": [10.39, 7.3, 1.34], "Al22": [8.35, 8.27, 3.6], "Al23": [1.04, 8.62, 6.86], "Al25": [1.98, 5.38, 1.18], "Al28": [10.1, 3.99, 5.02], "Hf29": [7.58, 8.31, 6.56], "Hf32": [9.72, 1.19, 7.03], "Hf35": [7.3, 0.14, 9.36], "Hf36": [8.77, 1.07, 2.3], "Hf37": [7.63, 6.45, 9.08], "Hf42": [6.24, 0.43, 5.56], "O45": [9.76, 8.16, 7.15], "O46": [2.38, 8.86, 3.52], "O56": [5.46, 10.59, 9.29], "O57": [8.03, 6.31, 7.05], "O58": [5.72, 0.18, 1.5], "O59": [9.03, 1.03, 9.01], "O62": [8.52, 7.0, 4.87], "O64": [0.23, 5.28, 1.31], "O65": [9.01, 3.06, 7.55], "O66": [9.79, 10.76, 0.51], "O69": [7.83, 1.82, 0.4], "O71": [10.35, 0.27, 3.28], "O73": [2.35, 6.22, 10.63], "O75": [0.46, 7.88, 10.84], "O76": [5.43, 1.82, 6.78], "O78": [7.59, 10.2, 7.34], "O79": [7.89, 1.53, 5.92], "O82": [3.81, 2.77, 8.94], "O86": [7.64, 9.39, 4.81], "O90": [6.38, 7.84, 8.29], "O91": [0.06, 2.04, 5.48], "O95": [10.05, 8.13, 2.91], "O96": [8.66, 8.73, 9.43], "O98": [5.13, 9.73, 6.32], "O101": [3.04, 0.28, 2.05], "O108": [8.08, 9.77, 2.37], "O109": [8.71, 7.14, 0.69], "O112": [9.48, 3.97, 3.33], "Ag113": [8.41, -1.42, 0.66]}}, {"charge": "+2", "unpaired_electrons": 1, "carriers": "on or beside the defect", "lowest_of_the_charges_tried_at_fermi_levels": "above 0.53 eV and below 0.79 eV", "formation_energy_in_r2scan_ev": 1.27, "correction_included_in_hse06_ev": 1.05, "bonds_of_the_added_Ag": "O at 2.07, O at 2.08, O at 2.15, O at 2.18, Hf at 2.80 Å", "atoms_with_most_spin": [{"atom": "Ag113", "spin": 0.39}, {"atom": "O66", "spin": 0.27, "from_the_added_atom_angstrom": 2.1, "bonds": "Al at 1.89, Hf at 1.99, Ag at 2.07 Å"}, {"atom": "O96", "spin": 0.14, "from_the_added_atom_angstrom": 2.1, "bonds": "Al at 1.84, Ag at 2.08, Hf at 2.29, Hf at 2.37, Hf at 2.83 Å"}, {"atom": "O108", "spin": 0.12, "from_the_added_atom_angstrom": 2.1, "bonds": "Al at 1.91, Al at 1.95, Hf at 2.09, Ag at 2.15 Å"}], "other_minima": [{"uncorrected_energy_over_this_in_hse06_ev": 0.19, "unpaired_electrons": 1}], "unpaired_electrons_tried_in_either_method": [1], "starts": {"HSE06": 2, "r²SCAN": 23}, "largest_force_ev_per_angstrom": 0.037, "relaxed_positions_of_atoms_that_moved_over_0.15_angstrom": {"Al2": [7.73, 3.94, 3.53], "Al6": [9.66, 1.7, 10.58], "Al12": [9.69, 4.17, 1.53], "Al14": [7.38, 6.25, 1.48], "Al15": [4.8, 1.42, 8.41], "Al21": [10.27, 7.33, 1.24], "Al22": [8.32, 8.28, 3.61], "Al25": [1.96, 5.4, 1.19], "Al28": [10.12, 4.0, 5.01], "Hf29": [7.59, 8.31, 6.64], "Hf32": [9.72, 1.2, 7.02], "Hf35": [7.31, 0.14, 9.37], "Hf36": [8.78, 0.99, 2.27], "Hf37": [7.65, 6.49, 9.17], "Hf38": [5.27, 1.95, 2.26], "Hf42": [6.25, 0.42, 5.57], "O46": [2.38, 8.86, 3.52], "O56": [5.46, 10.61, 9.31], "O58": [5.67, 0.2, 1.5], "O59": [9.05, 1.02, 9.01], "O62": [8.51, 6.97, 4.87], "O64": [0.21, 5.32, 1.32], "O65": [9.01, 3.05, 7.55], "O66": [9.87, 10.77, 0.51], "O68": [0.98, 1.34, 10.42], "O69": [7.82, 1.79, 0.37], "O71": [10.37, 0.25, 3.27], "O73": [2.32, 6.23, 10.64], "O75": [0.41, 7.9, 10.79], "O76": [5.43, 1.82, 6.78], "O77": [7.18, 2.3, 3.02], "O78": [7.53, 10.23, 7.34], "O79": [7.89, 1.53, 5.93], "O82": [3.81, 2.77, 8.94], "O84": [0.88, 2.08, 8.0], "O86": [7.65, 9.36, 4.88], "O90": [6.33, 7.78, 8.32], "O91": [0.05, 2.04, 5.45], "O95": [10.01, 8.14, 2.86], "O96": [8.57, 8.67, 9.28], "O98": [5.12, 9.73, 6.33], "O101": [2.99, 0.26, 2.04], "O108": [7.97, 9.82, 2.46], "O109": [8.66, 7.04, 0.57], "O112": [9.48, 4.07, 3.35], "Ag113": [8.24, -1.38, 0.61]}}, {"charge": "+1", "unpaired_electrons": 0, "carriers": "on or beside the defect", "lowest_of_the_charges_tried_at_fermi_levels": "above 0.79 eV and below 4.49 eV", "formation_energy_in_r2scan_ev": 1.43, "correction_included_in_hse06_ev": 0.43, "bonds_of_the_added_Ag": "O at 2.21, O at 2.23, O at 2.30 Å", "other_minima": [{"uncorrected_energy_over_this_in_hse06_ev": 0.38, "unpaired_electrons": 0}], "unpaired_electrons_tried_in_either_method": [0, 2], "starts": {"HSE06": 2, "r²SCAN": 21}, "largest_force_ev_per_angstrom": 0.031, "relaxed_positions_of_atoms_that_moved_over_0.15_angstrom": {"Al4": [2.2, 8.01, 10.04], "Al6": [9.49, 1.79, 10.62], "Al7": [1.75, 0.59, 9.17], "Al11": [3.7, 3.25, 10.41], "Al12": [9.55, 4.25, 1.38], "Al14": [7.48, 6.39, 1.71], "Al16": [0.65, 8.73, 3.98], "Al19": [3.08, 5.73, 8.89], "Al21": [10.08, 7.39, 1.18], "Al22": [8.27, 8.47, 3.69], "Al23": [1.11, 8.77, 6.95], "Al25": [1.88, 5.44, 1.11], "Hf29": [7.7, 8.36, 6.85], "Hf31": [1.77, 1.91, 1.31], "Hf32": [9.8, 1.34, 7.24], "Hf33": [6.73, 3.54, 10.6], "Hf35": [7.36, -0.12, 9.58], "Hf36": [8.56, 1.25, 2.61], "Hf38": [5.41, 2.01, 2.52], "Hf40": [10.48, 4.52, 8.27], "Hf41": [7.11, 3.22, 7.24], "Hf42": [6.39, 0.53, 5.53], "O44": [8.43, 5.11, 2.4], "O47": [3.74, 5.98, 7.25], "O49": [5.06, 3.04, 0.68], "O50": [1.37, 7.64, 8.46], "O51": [1.99, 4.42, 8.44], "O52": [10.24, 2.63, 1.41], "O57": [8.18, 6.33, 7.19], "O58": [5.66, 0.36, 1.43], "O59": [8.96, 1.03, 9.09], "O60": [10.51, 5.13, 6.38], "O61": [0.9, 10.28, 7.88], "O62": [8.49, 7.05, 4.89], "O64": [0.15, 5.39, 1.18], "O65": [9.1, 3.24, 7.74], "O66": [8.65, 11.4, 0.46], "O67": [7.05, 4.63, 8.87], "O68": [0.66, 0.86, 10.61], "O69": [7.23, 2.94, 1.82], "O70": [8.84, 3.56, 10.59], "O73": [2.33, 6.2, 10.54], "O74": [7.02, 7.71, 2.7], "O75": [0.42, 7.93, 10.79], "O76": [5.58, 1.85, 6.82], "O77": [6.94, 2.01, 3.94], "O78": [7.46, 10.24, 7.51], "O79": [8.05, 1.59, 6.23], "O82": [4.06, 2.94, 8.68], "O84": [0.98, 2.22, 8.34], "O86": [7.81, 9.44, 5.13], "O89": [3.03, 1.49, 10.47], "O91": [0.31, 2.04, 5.7], "O92": [8.23, 4.33, 5.31], "O94": [4.33, 4.94, 9.99], "O95": [9.92, 8.2, 2.81], "O101": [3.12, 0.48, 1.93], "O102": [6.53, 5.76, 0.33], "O106": [1.14, 4.33, 4.21], "O108": [7.83, 10.04, 2.74], "O109": [8.51, 7.14, 0.5], "O112": [9.29, 2.99, 3.59], "Ag113": [10.88, -0.43, 1.27]}}, {"charge": "0", "unpaired_electrons": 1, "carriers": "on or beside the defect", "formation_energy_in_r2scan_ev": 5.39, "bonds_of_the_added_Ag": "O at 2.27, O at 2.29, O at 2.32, Hf at 2.66, Al at 2.72 Å", "atoms_with_most_spin": [{"atom": "Ag113", "spin": 0.28}, {"atom": "Hf35", "spin": 0.24, "from_the_added_atom_angstrom": 2.7, "bonds": "O at 2.00, O at 2.01, O at 2.10, O at 2.14, O at 2.28, Ag at 2.66, O at 2.74 Å"}, {"atom": "O66", "spin": 0.12, "from_the_added_atom_angstrom": 2.3, "bonds": "Al at 1.83, Hf at 1.93, Ag at 2.27 Å"}], "other_minima": [{"uncorrected_energy_over_this_in_hse06_ev": -0.32, "unpaired_electrons": 1, "carriers": "some trapped elsewhere in the film"}], "unpaired_electrons_tried_in_either_method": [1], "starts": {"HSE06": 2, "r²SCAN": 26}, "largest_force_ev_per_angstrom": 0.013, "relaxed_positions_of_atoms_that_moved_over_0.15_angstrom": {"Al2": [7.73, 3.96, 3.53], "Al6": [9.71, 1.73, 10.6], "Al12": [9.69, 4.21, 1.56], "Al14": [7.36, 6.28, 1.49], "Al15": [4.77, 1.41, 8.39], "Al21": [10.18, 7.39, 1.2], "Al25": [1.91, 5.43, 1.19], "Al28": [10.12, 3.99, 5.01], "Hf29": [7.67, 8.35, 6.96], "Hf32": [9.71, 1.18, 7.03], "Hf35": [7.25, 0.31, 9.51], "Hf36": [8.75, 0.84, 2.17], "Hf38": [5.29, 1.98, 2.31], "Hf42": [6.3, 0.33, 5.57], "O46": [2.39, 8.85, 3.53], "O52": [10.23, 2.53, 1.52], "O55": [4.11, 3.48, 3.37], "O56": [5.39, 10.63, 9.33], "O57": [8.1, 6.31, 7.09], "O58": [5.65, 0.25, 1.49], "O59": [9.06, 1.03, 9.03], "O62": [8.55, 6.82, 4.75], "O64": [0.18, 5.39, 1.34], "O66": [10.06, 10.85, 0.52], "O68": [1.03, 1.47, 10.35], "O71": [10.38, 0.24, 3.26], "O73": [2.29, 6.23, 10.63], "O75": [0.36, 7.9, 10.72], "O77": [7.17, 2.34, 3.01], "O78": [7.44, 10.29, 7.47], "O79": [7.9, 1.49, 5.94], "O82": [3.78, 2.76, 8.94], "O84": [0.88, 2.07, 7.94], "O86": [7.76, 9.25, 5.15], "O89": [3.73, 1.65, 11.32], "O91": [0.03, 2.03, 5.44], "O93": [2.58, 9.85, 9.85], "O95": [9.96, 8.2, 2.82], "O96": [8.54, 8.39, 8.99], "O98": [5.1, 9.72, 6.33], "O100": [6.44, 2.19, 9.03], "O101": [2.95, 0.24, 2.05], "O108": [7.82, 9.94, 2.84], "O109": [8.61, 7.02, 0.5], "O112": [9.48, 4.13, 3.36], "Ag113": [8.16, -1.3, 0.48]}}, {"charge": "−1", "unpaired_electrons": 0, "carriers": "on or beside the defect", "lowest_of_the_charges_tried_at_fermi_levels": "above 4.49 eV", "formation_energy_in_r2scan_ev": 8.58, "correction_included_in_hse06_ev": -0.17, "bonds_of_the_added_Ag": "O at 2.28, O at 2.30, Hf at 2.62, Hf at 2.68, Al at 2.69 Å", "unpaired_electrons_tried_in_either_method": [0], "starts": {"HSE06": 1, "r²SCAN": 20}, "largest_force_ev_per_angstrom": 0.041, "relaxed_positions_of_atoms_that_moved_over_0.15_angstrom": {"Al12": [9.69, 4.39, 1.75], "Al14": [7.34, 6.32, 1.49], "Al21": [10.16, 7.47, 1.19], "Al25": [1.92, 5.41, 1.18], "Hf31": [1.71, 1.62, 1.31], "Hf35": [7.4, 0.37, 9.58], "Hf36": [8.78, 0.75, 2.09], "O46": [2.39, 8.84, 3.52], "O52": [10.31, 2.84, 1.46], "O55": [4.1, 3.51, 3.36], "O58": [5.68, 0.28, 1.45], "O59": [9.22, 1.07, 9.14], "O64": [0.18, 5.5, 1.38], "O66": [10.68, 11.22, 0.69], "O68": [1.13, 1.79, 10.17], "O71": [10.33, 0.2, 3.33], "O75": [0.36, 7.95, 10.7], "O84": [0.9, 2.05, 7.77], "O91": [-0.03, 1.98, 5.42], "O93": [2.53, 9.93, 9.92], "O95": [9.94, 8.23, 2.83], "O96": [8.55, 8.36, 9.04], "O101": [3.01, 0.21, 2.05], "O109": [8.61, 7.0, 0.47], "O112": [9.42, 4.2, 3.46], "Ag113": [8.16, -1.31, 0.49]}}]}